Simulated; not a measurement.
{"material": "amorphous Hf₆₁Zr₂₃Sr₁₆ oxide", "family": "amorphous high-κ oxides", "design": {"base": "Hf", "second": "Sr", "second_percent": 16, "third": "Zr", "third_percent": 23, "fourth": null, "fourth_percent": 0, "nitrogen": 0}, "nominal_atomic_percent": {"Hf": 21.48, "O": 64.79, "Sr": 5.63, "Zr": 8.1}, "method": "One cell of this glass, which learned potentials quenched from the melt and DFT then relaxed. One cell's values scatter about the glass's. Springs kept the hot anions from pairing. So fast a quench leaves more disorder than a real glass has, and the composition may really crystallise or unmix. VASP then calculated the cells in r²SCAN+rVV10 at one k-point, without spin. A cell counts as relaxed if no force is over 0.15 eV/Å. A learned potential proposes how the ions follow a strain or a field, and directions in which it slides are pinned. That can leave one cell's modulus a fifth too high. The moduli are Voigt's averages, an upper bound. Neighbours are counted within 1.32 times the cation's usual distance to its three nearest anions, and their means are over the cations. The mean bond length averages each kind of bond's median. The formation energy is from the elements' crystals and molecules, whose runs had their own cutoff and k-meshes, with no correction. The electrons' responses are plain r²SCAN's. The spectrum is of independent electrons on a finer mesh, with the empty bands raised by HSE06's shift. Tauc's line is fitted where α is 30,000 to 200,000 per cm, and no gap is given where it ends well below the cells' lowest transitions. The index is at 633 nm, from ε∞ in a finite field, with that spectrum's dispersion.", "check_against_measurements": {"summary": "Against measurements on dense films and bulk glasses of oxides and oxynitrides, this method's mean error, and its root-mean-square error in a change, were: density 1% low and 5% (45 cases); Young's modulus 18% low and 21% (29 cases); index 1% high and 3% (34 cases); dielectric constant κ 3% low and 37% (76 cases); Tauc gap 13% low and 23% (31 cases, and 1 with no value). Over amorphous materials of all sorts, they were 1% high and 2% for 50 bond lengths, and 1% high and 13% for 53 coordination numbers. No formation energy or thermal conductivity was compared.", "properties": {"density": {"bar": "met", "least_change_taken_as_resolved": "12%"}, "Young's modulus": {"bar": "missed, with an error in a change of 21% (23% among films), against a bar of 11% and 64% for predicting no change", "least_change_taken_as_resolved": "26%"}, "refractive index": {"bar": "missed, with an error in a change of 4.1% among films, against a bar of 3.5% and 19% for predicting no change", "least_change_taken_as_resolved": "7%"}, "dielectric constant κ": {"bar": "missed, with an error in a change of 37% (45% among films), against a bar of 15% and 90% for predicting no change", "least_change_taken_as_resolved": "57%"}, "Tauc gap": {"bar": "missed, with an error in a change of 23%, against a bar of 9% and 39% for predicting no change", "least_change_taken_as_resolved": "26%"}, "mean bond length": {"bar": "missed, with an error in a change of 2.7% among films, against a bar of 2% and 22% for predicting no change", "least_change_taken_as_resolved": "4%"}, "mean coordination number": {"bar": "missed, with an error in a change of 13% (15% among films), against a bar of 10% and 69% for predicting no change", "least_change_taken_as_resolved": "17%"}}}, "atoms_in_the_cell": {"Hf": 22, "O": 66, "Sr": 6, "Zr": 8}, "density_g_per_cm3": 7.479, "youngs_modulus_gpa": 122.553, "mean_coordination": 6.194, "mean_bond_length_angstrom": 2.178, "formation_energy_ev_per_atom": -3.66, "bulk_modulus_gpa": 114.443, "shear_modulus_gpa": 46.368, "failures": [], "structure_from_the_learned_potential": {"cubic_cell_side_angstrom": 11.163, "positions_angstrom": {"Hf": [[3.32, 2.121, 5.07], [4.326, 6.615, 7.121], [3.716, 5.053, 9.904], [6.083, 0.351, 5.779], [5.044, 6.25, 1.366], [3.322, 0.31, 7.573], [0.188, 10.112, 6.177], [9.509, 2.19, 10.308], [2.254, 1.55, 10.778], [10.187, 5.906, 2.669], [1.869, 8.196, 8.403], [5.766, 10.961, 2.717], [9.77, 7.888, 8.012], [8.995, 0.705, 7.433], [6.357, 1.248, 10.275], [4.868, 5.276, 4.378], [0.942, 3.054, 8.295], [0.676, 9.317, 0.189], [9.547, 4.625, 7.416], [7.806, 4.334, 1.025], [10.92, 2.809, 4.87], [10.511, 5.82, 10.575]], "O": [[8.578, 4.669, 2.933], [8.942, 6.292, 0.801], [7.793, 7.901, 7.547], [5.141, 5.118, 8.463], [6.557, 5.52, 11.004], [9.11, 3.708, 5.623], [4.716, 1.384, 3.575], [9.55, 2.21, 3.53], [3.856, 6.44, 3.006], [9.852, 6.378, 6.602], [1.25, 9.609, 4.587], [6.239, 4.004, 5.274], [9.863, 9.256, 5.14], [5.443, 1.099, 0.925], [0.09, 4.444, 3.722], [5.44, 7.73, 8.541], [4.198, 4.3, 0.635], [10.582, 0.901, 6.109], [7.599, 8.17, 10.165], [7.293, 0.976, 4.128], [2.866, 2.18, 1.39], [5.094, 10.451, 7.393], [0.388, 8.151, 7.056], [4.849, 1.929, 6.455], [7.559, 2.819, 10.812], [7.397, 1.865, 6.73], [2.682, 6.277, 8.582], [0.015, 7.712, 9.68], [5.942, 4.826, 2.536], [0.429, 1.88, 9.884], [5.48, 2.428, 9.021], [0.339, 3.918, 6.538], [9.551, 1.03, 0.685], [0.319, 7.019, 3.705], [7.065, 2.696, 2.181], [9.855, 2.563, 8.21], [5.468, 6.924, 5.461], [0.381, 5.847, 1.111], [3.567, 5.108, 5.944], [3.471, 0.602, 9.589], [3.378, 0.153, 5.432], [5.85, 9.943, 4.496], [1.787, 10.24, 7.657], [3.786, 3.654, 3.664], [9.067, 6.19, 9.122], [9.895, 10.022, 7.89], [9.971, 9.09, 0.915], [3.046, 8.01, 6.693], [2.303, 2.061, 7.106], [4.148, 10.023, 2.269], [8.223, 0.808, 9.327], [7.567, 4.656, 7.915], [7.564, 10.236, 1.977], [9.025, 7.677, 2.976], [10.625, 10.914, 2.992], [7.536, 10.49, 6.782], [1.516, 2.069, 4.237], [1.299, 0.008, 0.395], [0.005, 4.764, 8.958], [6.152, 7.867, 1.533], [6.11, 10.435, 10.012], [2.432, 3.498, 9.689], [3.872, 6.732, 10.995], [1.333, 8.9, 1.922], [2.275, 8.991, 10.13], [9.697, 3.993, 0.101]], "Sr": [[4.355, 9.255, 0.002], [1.069, 6.112, 5.715], [1.973, 0.109, 2.756], [7.673, 8.246, 5.04], [1.989, 4.432, 2.216], [3.612, 8.775, 4.347]], "Zr": [[6.62, 9.425, 8.396], [8.114, 8.286, 1.032], [6.107, 3.327, 7.37], [6.999, 6.369, 9.188], [7.769, 3.133, 4.154], [4.889, 2.832, 2.009], [8.986, 0.571, 2.473], [10.823, 8.89, 3.311]]}}, "structure_relaxed_by_dft": {"cubic_cell_side_angstrom": 11.147, "positions_angstrom": {"Hf": [[3.318, 2.131, 5.071], [4.306, 6.599, 7.108], [3.719, 5.037, 9.888], [6.073, 0.338, 5.769], [5.029, 6.242, 1.358], [3.322, 0.316, 7.562], [0.197, 10.097, 6.174], [9.495, 2.187, 10.292], [2.255, 1.548, 10.765], [10.164, 5.897, 2.658], [1.856, 8.179, 8.386], [5.759, 10.945, 2.71], [9.745, 7.886, 8.013], [8.978, 0.706, 7.415], [6.352, 1.242, 10.267], [4.87, 5.271, 4.368], [0.936, 3.052, 8.295], [0.683, 9.299, 0.187], [9.547, 4.627, 7.416], [7.791, 4.33, 1.016], [10.907, 2.809, 4.88], [10.492, 5.819, 10.561]], "O": [[8.57, 4.647, 2.927], [8.931, 6.277, 0.805], [7.769, 7.859, 7.532], [5.137, 5.108, 8.436], [6.549, 5.528, 10.981], [9.097, 3.719, 5.624], [4.713, 1.377, 3.585], [9.536, 2.195, 3.554], [3.838, 6.426, 3.001], [9.839, 6.38, 6.593], [1.251, 9.598, 4.583], [6.228, 3.997, 5.27], [9.846, 9.256, 5.128], [5.444, 1.092, 0.933], [0.082, 4.444, 3.726], [5.422, 7.723, 8.522], [4.218, 4.291, 0.631], [10.578, 0.91, 6.112], [7.628, 8.163, 10.122], [7.281, 0.952, 4.106], [2.87, 2.182, 1.391], [5.084, 10.434, 7.382], [0.371, 8.146, 7.042], [4.835, 1.909, 6.468], [7.541, 2.819, 10.797], [7.391, 1.857, 6.684], [2.683, 6.266, 8.57], [0.007, 7.713, 9.674], [5.945, 4.834, 2.54], [0.423, 1.884, 9.892], [5.471, 2.424, 9.013], [0.339, 3.926, 6.54], [9.534, 1.036, 0.689], [0.317, 7.012, 3.69], [7.053, 2.693, 2.18], [9.848, 2.564, 8.198], [5.46, 6.907, 5.458], [0.385, 5.83, 1.108], [3.56, 5.078, 5.934], [3.475, 0.578, 9.586], [3.361, 0.154, 5.425], [5.833, 9.92, 4.486], [1.782, 10.224, 7.645], [3.788, 3.651, 3.66], [9.059, 6.163, 9.102], [9.865, 10.01, 7.884], [9.963, 9.078, 0.914], [3.015, 7.984, 6.664], [2.301, 2.064, 7.102], [4.129, 10.019, 2.27], [8.209, 0.817, 9.307], [7.56, 4.641, 7.904], [7.553, 10.218, 1.956], [9.003, 7.668, 2.967], [10.624, 10.908, 2.977], [7.53, 10.466, 6.765], [1.518, 2.092, 4.232], [1.306, 0.007, 0.4], [0.026, 4.768, 8.951], [6.134, 7.866, 1.513], [6.106, 10.414, 10.009], [2.438, 3.482, 9.687], [3.845, 6.717, 10.981], [1.343, 8.886, 1.921], [2.277, 8.972, 10.111], [9.681, 3.992, 0.086]], "Sr": [[4.331, 9.261, 0.008], [1.065, 6.114, 5.694], [1.975, 0.123, 2.762], [7.658, 8.226, 5.03], [1.987, 4.432, 2.233], [3.597, 8.754, 4.332]], "Zr": [[6.618, 9.409, 8.387], [8.102, 8.287, 1.021], [6.096, 3.324, 7.353], [6.99, 6.353, 9.143], [7.765, 3.12, 4.156], [4.878, 2.826, 2.013], [8.969, 0.568, 2.477], [10.809, 8.883, 3.306]]}}, "run_times": ["melt and quench on the learned potential PET-MAD-S 1.6 (with VASP's single points, to correct its pressure), 6 runs (97 to 102 atoms): 6,434 to 7,731 s each on 4 vCPUs (AMD EPYC).", "r²SCAN+rVV10 relaxation in VASP, 6 runs (97 to 102 atoms): 414 to 948 s each on 16 vCPUs (AMD EPYC).", "r²SCAN response to a field in VASP, 4 runs (97 to 102 atoms): 965 to 1,862 s each on 16 vCPUs (AMD EPYC, Intel Xeon).", "r²SCAN+rVV10 force constants in VASP, 4 runs (97 to 102 atoms): 756 to 1,417 s each on 16 vCPUs (AMD EPYC).", "r²SCAN+rVV10 elastic constants in VASP, 6 runs (97 to 102 atoms): 1,323 to 1,867 s each on 16 vCPUs (AMD EPYC, Intel Xeon).", "HSE06 levels in VASP, 4 runs (97 to 102 atoms): 296 to 386 s each on 16 vCPUs (AMD EPYC, Intel Xeon).", "r²SCAN optical spectrum in VASP, 4 runs (97 to 102 atoms): 658 to 1,226 s each on 16 vCPUs (AMD EPYC, Intel Xeon)."]}